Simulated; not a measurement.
{"formula": "AgGa5Al2", "space_group": "P1", "property": "optical response and colour of a metal", "method": {"name": "r²SCAN", "program": "dft", "known_error": "In our tests on 21 metals, its reflectance near 633 nm missed the measured one by 4 percentage points in the median, but by 19 to 28 in copper, TiN and AuAl₂, and in an earlier test by 38 in VN."}, "notes": ["The spectrum is that of independent particles, without local fields or spin–orbit coupling. The free electrons' damping isn't calculated, but taken as 0.1 eV. The transitions between bands are smeared by 0.1 eV, and their lifetimes, which would smooth peaks and dips, are left out.", "A reflectance is a flat surface's at normal incidence, and the colour is that of its mirror reflection in daylight. They and ε are means over polarisations. The film is free-standing and has that mean ε, and the sunlight is AM1.5G. The sphere is far smaller than the wavelength, and a value for a range is a mean over photon energy.", "The lowest plasmon is taken as the first energy at which ε₁ rises through zero with an ε₂ under 2, or under 5 if that zero is sharp. The strongest peak of energy loss can lie far higher. Over 8 eV ε₁ often grazes zero, so the plasmon can be many eV wide, and another zero could have counted. Its energy hasn't been tested against measurement."], "structure": {"cell": {"a": 5.383, "b": 5.271, "c": 5.617, "alpha": 74.92, "beta": 74.41, "gamma": 69.62}, "sites": [["Ag", "1a", 0, 0, 0], ["Ga", "1a", -0.0112, 0.9806, 0.5049], ["Ga", "1a", 0.4637, 0.991, 0.6297], ["Ga", "1a", 0.4782, 0.9708, 0.1325], ["Ga", "1a", 0.4735, 0.4945, 1.0027], ["Ga", "1a", 0.9465, 0.4812, 0.1441], ["Al", "1a", 0.4692, 0.515, 0.5013], ["Al", "1a", 0.9511, 0.4663, 0.6409]], "relaxed_in": "r²SCAN", "starting_structure": "a calculated one from the Alexandria database"}, "values": {"unscreened_plasma_energy_of_free_electrons_eV": 7.61, "least_unscreened_plasma_energy_over_polarisations_eV": 6.8, "polarisation_of_plasmon_and_onset": "in the direction in which the crystal conducts best", "lowest_plasmon_eV": 13.65, "interband_onset_eV": null, "reflectance_percent": {"450 nm": 82, "550 nm": 81, "633 nm": 80, "650 nm": 80}, "permittivity_at_633_nm": {"ε1": -34, "ε2": 36}, "interband_ε2": {"0.5 eV": 191, "0.75 eV": 108, "1 eV": 70, "1.25 eV": 57, "1.5 eV": 48, "2 eV": 34, "3 eV": 13, "5 eV": 2.3}, "plasmonic_quality_−ε1/ε2_at_633_nm": 0.93, "colour_CIELAB": {"L*": 92, "a*": 0, "b*": -1, "C*": 1}, "sunlight_absorbed_by_an_opaque_piece_percent": 18, "daylight_through_a_10_nm_film_percent": 9, "width_of_hyperbolic_range_eV": 0.0, "absorption_of_a_small_sphere_in_water_um2_per_um3": {"400 to 700 nm": 5.1, "700 to 1350 nm": 1.8}, "mean_interband_ε2_from_800_to_2500_nm": 86}, "ground_state": {"method": "r²SCAN", "program": "dft", "energy_above_hull_meV_per_atom": 98, "magnetic_order": "none"}, "notes_on_the_results": {"notes": ["The free electrons' plasma energy is 7.61 eV (8.4 at 54° from a, 7.5 at 38° from b and 6.8 at 36° from c). The plasmon is given for light polarised in the direction in which the crystal conducts best. With the transitions between bands, the lowest plasmon lies at 13.65 eV, where that polarisation's ε₁ rises through zero and ε₂, with the free electrons' part, is 0.26.", "For light polarised in the direction in which the crystal conducts best, the ε₂ of the transitions between bands is already over 1 at 0.3 eV, the lowest energy that is looked at, so no onset is given. A clear window, in which it stays under 1 just above the plasmon, is looked for only where the plasmon lies under 5 eV.", "At 633 nm, by axis, ε is −48 + 25i at 51° from b, −30 + 42i at 40° from a and −23 + 41i at 12° from c. Depending on the polarisation, the reflectance runs from 75 to 88%, a contrast of 13 points.", "The absorption of a small sphere of it in water has no strong, clear peak between 0.5 and 5 eV, but rises to 51 μm² per μm³ by 5 eV. The sphere's plasmon needs ε₁ near −3.5 and a small ε₂."]}, "run_times": {"this_property": ["r²SCAN single point with independent-particle optics (8 atoms, 441 k-points, 90 bands, k·p interpolation between the k-points): 79 s on 16 vCPUs (AMD EPYC)."]}}